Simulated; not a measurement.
{"formula": "SrMgSnSe4", "space_group": "Fdd2", "property": "orbital make-up of the electronic states", "method": {"name": "r²SCAN+rVV10, with Löwdin's projections of the states", "program": "our DFT code", "known_error": "In our tests on 61 crystals, our DFT code and VASP agreed within 0.05 eV on a centre and 1 point on a share nine times in ten, but another choice of orbitals often changes a share by 10 to 60% of itself, and typically moves a centre by 0.1 eV, or by 0.3 for an early metal's d and 0.7 for a metal's p."}, "notes": ["Our DFT code projects the states on free atoms' orbitals, made orthogonal by Löwdin's method, and our own script averages over energy, so counts and shares are approximate.", "A shell's centre is the mean energy of the middle 80% of its filled states, over all its element's atoms, and its marks are the means around their 10% and 90% points. Its count includes its share of the bonds, so a formally empty shell has one too.", "Energies are from the valence-band top, and states are counted down to −17 eV. A shell may have gaps between its marks, so its centre is a mean and needn't be a level. Weight in a distant band can pull a mark far out, and the centre too.", "The shares of the highest filled and the lowest empty state are means over any states that are degenerate with them. Those within 0.3 eV can differ, since a flatter band nearby can outweigh that state.", "The rest of the states lies in shells that aren't named, such as most elements' outer s, or in no orbital, as between the atoms. At the lowest empty state it is so large that the named shells are a poor description. Most metals' empty p shells aren't projected on, so their neighbours' counts and shares take in part of that weight.", "The empty d shell of Sr is projected on for the shares, and not for the counts.", "The d shell of Sr is wide enough to take in part of the neighbours' states, so its weight in the filled states can be too high.", "These states are calculated without spin–orbit coupling, which would split Se 4p and Sn 5p.", "The remaining notes are on the crystal's structure and ground state.", "The gap in r²SCAN+rVV10 is typically 20 to 30% too narrow, by our tests."], "structure": {"cell": {"a": 21.787, "b": 21.918, "c": 13.425}, "sites": [["Sr", "8a", 0, 0, 0], ["Sr", "8a", 0, 0, 0.496], ["Sr", "16b", 0.0018, 0.2473, 0.9976], ["Mg", "16b", 0.0732, 0.3745, 0.283], ["Mg", "16b", 0.1126, 0.3764, 0.7501], ["Sn", "16b", 0.0693, 0.1252, 0.2067], ["Sn", "16b", 0.1151, 0.1246, 0.7473], ["Se", "16b", 0.0319, 0.1232, 0.8767], ["Se", "16b", 0.0328, 0.3758, 0.6137], ["Se", "16b", 0.037, 0.3743, 0.1026], ["Se", "16b", 0.0389, 0.1268, 0.3875], ["Se", "16b", 0.1231, 0.2147, 0.6286], ["Se", "16b", 0.1236, 0.0365, 0.6249], ["Se", "16b", 0.124, 0.0348, 0.1288], ["Se", "16b", 0.1241, 0.2146, 0.1257]], "relaxed_in": "r²SCAN+rVV10", "starting_structure": "a measured one from the Crystallography Open Database"}, "values": {"filled_shells": {"Sn 5s": {"electrons_per_atom": 1.3, "centre_eV": -7.57, "lower_mark_eV": -12.7, "upper_mark_eV": -5.5}, "Sn 5p": {"electrons_per_atom": 2.1, "centre_eV": null, "lower_mark_eV": null, "upper_mark_eV": -1.6}, "Se 4p": {"electrons_per_atom": 5.0, "centre_eV": -1.59, "lower_mark_eV": -3.8, "upper_mark_eV": -0.4}}, "shares_within_0.3_eV_of_the_valence_band_top_percent": {"Se 4p": 94, "Sr 4d": 2, "Sn 5p": 1, "the rest": 3}, "shares_within_0.3_eV_of_the_conduction_band_bottom_percent": {"Se 4p": 49, "Sn 5s": 31, "Sr 4d": 7, "Sn 5p": 2, "the rest": 11}, "shares_of_the_highest_filled_state_percent": {"Se 4p": 96, "Sn 5p": 1, "Sr 4d": 1, "the rest": 3}, "shares_of_the_lowest_empty_state_percent": {"Se 4p": 38, "Sn 5s": 19, "Sn 5p": 1, "Sr 4d": 1, "the rest": 40}}, "ground_state": {"method": "r²SCAN+rVV10", "program": "our DFT code", "energy_above_hull_meV_per_atom": 4, "magnetic_order": "none"}, "notes_on_the_results": {"notes": ["Part of Sn 5p lies far down, among the s bands, which pull its lower mark down to −11.9 eV, and can pull its centre too, which comes out at −4.83 eV, so neither is given as a value."]}, "run_times": {"this_property": ["Our DFT code, r²SCAN+rVV10 single point with density of states, 2 runs (56 atoms, 3×3×3 k-mesh, 6×6×6 k-mesh for the density of states): 20 to 22 min each on 16 vCPUs (AMD EPYC).", "Of these, the runs added for the analysis of the shells (methods run: r²SCAN+rVV10) used 5.2 vCPU-hours.", "Of these, the runs added for the analysis of the band edges (methods run: r²SCAN+rVV10) used 5.9 vCPU-hours.", "A calculation may also rest on runs that weren't added for it."]}}